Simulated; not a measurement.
{"formula": "Ti4C3N", "space_group": "Pm-3m", "property": "core-level shift in X-ray photoemission", "of": {"line": "Ti 2p", "reference": "titanium, in space group 194"}, "method": {"name": "r²SCAN without spin–orbit coupling, with a core electron lifted to the Fermi level on one atom in a supercell of 64 atoms, and the valence electrons relaxed (ΔSCF). Our own script subtracts the reference crystal's result", "program": "VASP 6.6.1", "known_error": "In our tests on 43 lines of metals it missed the measured shifts by 0.3 eV on average, and Pd's and Pt's in intermetallics were about 0.6 too high."}, "notes": ["The sites of Ti are numbered as the structure lists them, and a value without a site is the mean over its atoms.", "A positive shift is a higher binding energy than the reference's. The initial-state part is from the level's depth in the ground state, and the screening part is positive where the hole is screened less well than in the reference. Satellites, vibrations and surfaces are left out.", "The level's depth is from the crystal's own cell, and the screening part from two runs of the supercell with the same settings, with the hole and without. There the hole's atom is a species of its own, and the others may have softer PAW files.", "The reference was calculated at its measured structure."], "values": {"binding_energy_from_the_fermi_level_eV": 454.59, "binding_energy_shift_eV": 0.79, "initial_state_part_eV": 0.39, "screening_part_eV": 0.41, "binding_energy_from_the_fermi_level_by_site_eV": {"Ti1": 454.38, "Ti2": 454.67}, "binding_energy_shift_by_site_eV": {"Ti1": 0.58, "Ti2": 0.87}, "initial_state_part_by_site_eV": {"Ti1": -0.04, "Ti2": 0.53}, "screening_part_by_site_eV": {"Ti1": 0.61, "Ti2": 0.34}, "counted_from": "the Fermi level", "reference_counted_from": "the Fermi level"}, "structure": {"cell": {"a": 4.301}, "sites": [["Ti", "1a", 0, 0, 0], ["Ti", "3c", 0, 0.5, 0.5], ["C", "3d", 0.5, 0, 0], ["N", "1b", 0.5, 0.5, 0.5]], "relaxed_in": "r²SCAN", "starting_structure": "an ordered model of a disordered alloy, made by putting other elements into a structure from the Materials Project or the Crystallography Open Database and relaxing it with the learned potential PET-OMat"}, "ground_state": {"method": "r²SCAN", "program": "our DFT code", "energy_above_hull_meV_per_atom": 0, "magnetic_order": "none"}, "run_times": {"this_property": ["VASP, r²SCAN ground state with its core levels, 2 runs: 37 s (2 atoms, 6,776 k-points) and 39 s (8 atoms, 1,024 k-points) on 16 vCPUs (AMD EPYC).", "VASP, r²SCAN ΔSCF core-level binding energy from a ground state and a core-hole run, 3 runs: from 7.5 min to 13 min (both of those: 64 atoms, 54 k-points) on 16 vCPUs (AMD EPYC), summing to 29 min.", "Together these used 8.1 vCPU-hours.", "Its runs, timed or not, include those on its reference."]}}